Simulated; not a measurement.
{"formula": "FePd13", "space_group": "C2/m", "property": "plasma frequency and Fermi velocity", "method": {"name": "r²SCAN", "program": "The DFT code and BoltzTraP2 26.3.1", "known_error": "In our tests on 28 metals, its plasma frequencies missed the measured ones by 13% in the median and were mostly too high, most of all in the magnets Fe and FeSn, at 1.7 and 2.6 times the measured."}, "notes": ["BoltzTraP2 interpolated the bands from 2112 irreducible k-points. The sums over the Fermi surface are at 300 K, without spin–orbit coupling. The plasma frequency is Drude's, unscreened. All electrons are taken to have one mean free path λ, which isn't calculated. Correlations that make electrons heavier are left out.", "These are the figures of the magnetic order that is given, and can change much with that order.", "The remaining notes are on the crystal's structure and ground state.", "r²SCAN puts the magnetic metals Cr, Fe and Co too low in energy beside many of their compounds, so one that has been made can seem unstable, most of all where that element is among its competing phases.", "r²SCAN can give a metal moments that are too large, or that the real one lacks, and can choose the wrong order."], "values": {"plasma_frequency_eV": 3.15, "rms_fermi_velocity_1e5_m_per_s": 2.43, "resistivity_times_mean_free_path_1e-16_ohm_m2": 15.9, "lowest_plasma_frequency_eV": 2.86, "highest_plasma_frequency_eV": 3.51, "resistivity_times_mean_free_path_along_best_axis_1e-16_ohm_m2": 13.3, "resistivity_times_mean_free_path_along_worst_axis_1e-16_ohm_m2": 17.8, "spin_polarisation_of_current_percent": 47}, "structure": {"cell": {"a": 10.745, "b": 7.626, "c": 5.309, "beta": 101.93}, "sites": [["Fe", "2a", 0, 0, 0], ["Pd", "2c", 0, 0, 0.5], ["Pd", "4i", 0.2263, 0, 0.8768], ["Pd", "4i", 0.3877, 0, 0.5738], ["Pd", "8j", 0.0797, 0.2993, 0.8204], ["Pd", "8j", 0.176, 0.1768, 0.2985]], "relaxed_in": "r²SCAN", "starting_structure": "a calculated one from the Open Quantum Materials Database"}, "ground_state": {"method": "r²SCAN", "program": "dft", "energy_above_hull_meV_per_atom": 100, "magnetic_order": "ferromagnetic"}, "notes_on_the_results": {"notes": ["The plasma frequency is 3.51 eV at 2° from the normal to the bc plane, 3.05 along b and 2.86 at 2° from c, with a root mean square of 3.15.", "The resistivity times λ is 13.3 × 10⁻¹⁶ Ω m² at 2° from the normal to the bc plane, 17.4 at 2° from c and 17.8 along b, with a harmonic mean of 15.9.", "The mean plasma frequency is 2.70 eV for the majority spin and 1.61 eV for the minority spin, which add in squares. In these sums the two spins have 0.17 and 0.81 states per eV and atom, with root-mean-square velocities of 5.06 and 1.37 × 10⁵ m/s. With one relaxation time, the current's spin polarisation is 47%, in favour of the majority spin."]}, "run_times": {"this_property": ["r²SCAN single point with band energies, 19 runs (14 atoms, 448 k-points, spin-polarised): from 43 s to 2.3 min (both of those: bands at 264 k-points) on 16 vCPUs (AMD EPYC), summing to 19 min.", "BoltzTraP2, band interpolation and Boltzmann transport, 4 runs (14 atoms): from 13 s (24 bands, 97 irreducible k-points) to 38 s (25 bands, 2,112 irreducible k-points) on 4 vCPUs (AMD EPYC), summing to 82 s.", "Together these used 5.1 vCPU-hours."]}}